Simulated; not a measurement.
{"material": "amorphous Si₀.₇Al₀.₃O₁.₈₅ on monolayer MoS₂", "family": "amorphous insulators on monolayer channels", "design": {"channel": "MoS2", "host": "Si", "guest": "Al", "share": 0.3, "nitrogen": 0}, "what": "one cell of amorphous Si₀.₇Al₀.₃O₁.₈₅", "formula": "Al12O74Si28", "method": "Quenched from the melt with the learned potential PET-MAD, which also gave the vibrations, and relaxed with its cell in r²SCAN (our DFT code). The gap with vibrations is from one snapshot, so its difference from the gap at rest is noisy. A gap is at Γ. It passes over one filled level for every 20 anions, and up to as many empty ones that are spread over fewer than ten atoms. The optical permittivity is from r²SCAN in VASP.", "check_against_measurements": {"summary": "This method failed its check, against 20 barriers for holes by photoemission on MoS₂ and WS₂ of one or more layers. A change of insulator was 1.31 eV off (root mean square), where 0.5 was allowed and predicting no change gives 1.28. The values were 1.0 eV off, and the worst, one each of TiO₂ and ZnO, 2.5 eV. Three changes of channel on silica were 0.95 eV off, against 0.57. Six conduction edges by internal photoemission were from 0.4 eV too low to 1.4 eV too high. These figures are from before hydrogen was tethered to the anions in the melt. The channel's gap, which the barrier for electrons subtracts, is unchecked, as are the density, the permittivity and the bonds.", "properties": {}}, "caveats": ["By our own rule, a cell is partly crystallised if its cations' strongest Bragg peak is over half a perfect crystal's. Glassy ones have 0.15 to 0.4 of it, and some lie between.", "The hybrid's gaps of these glasses can miss those of real films by about 2 eV either way. Silica's is 9.9 eV against a measured 8.9 (Afanas'ev and Stesmans, 2000)."], "quench_ps": 13.8, "partly_crystallised": false, "density_g_cm3": 2.361, "optical_permittivity_zz": 2.258, "gap_ev": {"r2scan": 4.756, "hse06": 5.839, "dielectric_dependent_pbe0": 8.582, "dielectric_dependent_pbe0_with_vibrations": 8.791}, "cations": {"Al": {"anions_around": 4.25, "median_bond_angstrom": 1.794}, "Si": {"anions_around": 4.0, "median_bond_angstrom": 1.621}}, "largest_force_left_ev_angstrom": 0.025, "structure_from_learned_potential": {"lattice_angstrom": [[11.76, 0.0, 0.0], [0.0, 11.76, 0.0], [0.0, 0.0, 11.76]], "sites_fractional": [["Si", 0.7455, 0.439, 0.7988], ["Al", 0.8189, 0.6504, 0.1421], ["Al", 0.8566, 0.5402, 0.5773], ["Al", 0.2756, 0.7779, 0.5769], ["Si", 0.5851, 0.8312, 0.9053], ["O", 0.3448, 0.498, 0.4179], ["O", 0.8754, 0.3298, 0.2835], ["O", 0.6846, 0.0608, 0.9214], ["Si", 0.9521, 0.4192, 0.2002], ["O", 0.2273, 0.469, 0.8437], ["O", 0.2646, 0.7833, 0.4241], ["O", 0.2634, 0.9387, 0.5697], ["Si", 0.3973, 0.4516, 0.0809], ["O", 0.1614, 0.8751, 0.2797], ["O", 0.0056, 0.2353, 0.8742], ["O", 0.951, 0.656, 0.5786], ["O", 0.2165, 0.658, 0.228], ["O", 0.5154, 0.6044, 0.3309], ["O", 0.345, 0.6406, 0.5993], ["Al", 0.238, 0.6398, 0.0862], ["O", 0.0579, 0.7018, 0.3796], ["Si", 0.5344, 0.5654, 0.8926], ["Al", 0.2098, 0.9351, 0.424], ["Si", 0.6961, 0.144, 0.0298], ["O", 0.9972, 0.814, 0.8715], ["O", 0.2735, 0.5013, 0.0681], ["Si", 0.081, 0.6284, 0.6292], ["O", 0.898, 0.697, 0.0277], ["O", 0.3774, 0.1646, 0.1622], ["Al", 0.3988, 0.6823, 0.747], ["O", 0.063, 0.9263, 0.4665], ["Si", 0.1751, 0.5933, 0.8481], ["Si", 0.9522, 0.1907, 0.568], ["O", 0.9667, 0.9767, 0.2526], ["O", 0.9826, 0.37, 0.079], ["O", 0.4852, 0.8833, 0.9808], ["O", 0.4672, 0.9879, 0.5221], ["Si", 0.4432, 0.055, 0.4028], ["O", 0.8458, 0.248, 0.6356], ["Si", 0.4206, 0.8272, 0.0913], ["O", 0.6817, 0.104, 0.7005], ["Si", 0.0781, 0.9389, 0.182], ["O", 0.6136, 0.9039, 0.7904], ["Si", 0.0159, 0.7499, 0.9916], ["Si", 0.2942, 0.5182, 0.544], ["O", 0.3966, 0.277, 0.7859], ["O", 0.5299, 0.706, 0.8532], ["O", 0.5329, 0.0122, 0.3056], ["O", 0.153, 0.0475, 0.1509], ["Si", 0.4371, 0.2017, 0.0461], ["Si", 0.6582, 0.0625, 0.2753], ["O", 0.663, 0.7603, 0.3535], ["O", 0.1551, 0.5419, 0.5521], ["O", 0.7753, 0.52, 0.6905], ["O", 0.6592, 0.1922, 0.3198], ["O", 0.0663, 0.595, 0.7601], ["Si", 0.1742, 0.739, 0.3228], ["O", 0.3919, 0.0543, 0.7285], ["O", 0.8771, 0.4586, 0.4652], ["O", 0.6946, 0.819, 0.9854], ["O", 0.8908, 0.9609, 0.0017], ["O", 0.3973, 0.8254, 0.6746], ["O", 0.6454, 0.2514, 0.5372], ["O", 0.7044, 0.0405, 0.1397], ["O", 0.8017, 0.2238, 0.023], ["O", 0.4312, 0.4356, 0.213], ["O", 0.3261, 0.4171, 0.6242], ["O", 0.1211, 0.649, 0.9741], ["Si", 0.5812, 0.2596, 0.4172], ["Si", 0.9543, 0.3714, 0.3915], ["Si", 0.3468, 0.1551, 0.8161], ["O", 0.3107, 0.0326, 0.3567], ["O", 0.0681, 0.8342, 0.0899], ["O", 0.3403, 0.7311, 0.0403], ["O", 0.0468, 0.1576, 0.6612], ["O", 0.0494, 0.4278, 0.3057], ["O", 0.3546, 0.924, 0.1545], ["Al", 0.7788, 0.9021, 0.0752], ["Si", 0.7705, 0.8401, 0.3316], ["Si", 0.3872, 0.9604, 0.6323], ["Si", 0.4579, 0.4803, 0.339], ["O", 0.8714, 0.8383, 0.4282], ["O", 0.265, 0.6888, 0.8087], ["O", 0.6769, 0.3273, 0.7496], ["O", 0.85, 0.4085, 0.876], ["O", 0.5753, 0.1983, 0.0605], ["O", 0.444, 0.5336, 0.7901], ["O", 0.8077, 0.812, 0.1989], ["O", 0.6774, 0.625, 0.1705], ["O", 0.4624, 0.1885, 0.4238], ["O", 0.126, 0.7569, 0.6042], ["Si", 0.7057, 0.0087, 0.7957], ["Al", 0.3435, 0.4115, 0.7695], ["Al", 0.2948, 0.0487, 0.1918], ["Si", 0.7111, 0.2323, 0.6561], ["O", 0.6571, 0.5151, 0.8742], ["O", 0.2106, 0.1567, 0.8109], ["O", 0.8952, 0.5429, 0.1975], ["O", 0.5146, 0.7761, 0.1812], ["O", 0.5494, 0.39, 0.3919], ["O", 0.4888, 0.5373, 0.0168], ["O", 0.9024, 0.0904, 0.4903], ["Al", 0.9143, 0.3075, 0.9641], ["Al", 0.0058, 0.7835, 0.4893], ["O", 0.7473, 0.978, 0.3407], ["O", 0.0416, 0.0201, 0.8357], ["Al", 0.939, 0.9853, 0.3985], ["Si", 0.939, 0.9411, 0.8738], ["Si", 0.0739, 0.1489, 0.798], ["Si", 0.5907, 0.6882, 0.2532], ["O", 0.0081, 0.2828, 0.4813], ["O", 0.8328, 0.9563, 0.7845], ["O", 0.4074, 0.3322, 0.0158], ["O", 0.3944, 0.1215, 0.9419]]}, "structure_after_r2scan": {"lattice_angstrom": [[11.791, 0.019, -0.018], [0.019, 11.768, -0.148], [-0.018, -0.148, 11.63]], "sites_fractional": [["Si", 0.7468, 0.4406, 0.8051], ["Al", 0.8208, 0.6498, 0.1433], ["Al", 0.8579, 0.5429, 0.5868], ["Al", 0.2764, 0.7767, 0.5737], ["Si", 0.5864, 0.8318, 0.9022], ["O", 0.3436, 0.4992, 0.409], ["O", 0.8741, 0.3352, 0.291], ["O", 0.6827, 0.0649, 0.9214], ["Si", 0.9509, 0.4255, 0.2112], ["O", 0.2282, 0.4668, 0.8345], ["O", 0.2649, 0.7825, 0.4201], ["O", 0.2639, 0.9372, 0.5698], ["Si", 0.397, 0.4541, 0.0752], ["O", 0.1617, 0.8749, 0.2768], ["O", 0.0051, 0.2315, 0.8848], ["O", 0.9507, 0.6587, 0.5762], ["O", 0.2131, 0.6554, 0.2228], ["O", 0.5193, 0.6037, 0.3298], ["O", 0.3453, 0.6388, 0.5941], ["Al", 0.2372, 0.6405, 0.0799], ["O", 0.057, 0.7039, 0.3763], ["Si", 0.5341, 0.567, 0.8901], ["Al", 0.2106, 0.9355, 0.4229], ["Si", 0.695, 0.1464, 0.0338], ["O", 0.9903, 0.8104, 0.869], ["O", 0.273, 0.5018, 0.0604], ["Si", 0.0818, 0.6285, 0.6225], ["O", 0.9003, 0.6863, 0.0258], ["O", 0.3724, 0.1716, 0.1632], ["Al", 0.4001, 0.6803, 0.7419], ["O", 0.0643, 0.9272, 0.4668], ["Si", 0.1763, 0.5912, 0.8409], ["Si", 0.951, 0.1862, 0.5729], ["O", 0.9674, 0.9785, 0.2529], ["O", 0.9797, 0.3771, 0.0868], ["O", 0.486, 0.8824, 0.9794], ["O", 0.4672, 0.9853, 0.5206], ["Si", 0.4424, 0.0549, 0.4035], ["O", 0.8463, 0.2494, 0.6393], ["Si", 0.4203, 0.8291, 0.0902], ["O", 0.6822, 0.1051, 0.6991], ["Si", 0.0775, 0.9388, 0.1802], ["O", 0.6145, 0.9045, 0.7876], ["Si", 0.0134, 0.7455, 0.9878], ["Si", 0.294, 0.5166, 0.537], ["O", 0.3939, 0.2741, 0.7793], ["O", 0.5314, 0.7058, 0.8487], ["O", 0.532, 0.0129, 0.3042], ["O", 0.1528, 0.0454, 0.148], ["Si", 0.4372, 0.2048, 0.0484], ["Si", 0.6569, 0.0627, 0.2768], ["O", 0.6627, 0.762, 0.3524], ["O", 0.1557, 0.5407, 0.5443], ["O", 0.7753, 0.5236, 0.6988], ["O", 0.6582, 0.1928, 0.3222], ["O", 0.0668, 0.5931, 0.7532], ["Si", 0.1726, 0.739, 0.3189], ["O", 0.3923, 0.0517, 0.73], ["O", 0.8901, 0.4489, 0.4861], ["O", 0.6959, 0.8204, 0.9825], ["O", 0.8897, 0.9611, 0.0039], ["O", 0.3989, 0.8232, 0.6717], ["O", 0.6451, 0.2572, 0.5404], ["O", 0.704, 0.0409, 0.1401], ["O", 0.8001, 0.2262, 0.0295], ["O", 0.4327, 0.437, 0.2071], ["O", 0.3282, 0.4152, 0.6144], ["O", 0.1211, 0.648, 0.9674], ["Si", 0.5793, 0.261, 0.4201], ["Si", 0.9594, 0.3654, 0.3996], ["Si", 0.3462, 0.1545, 0.8168], ["O", 0.3098, 0.0343, 0.3576], ["O", 0.0651, 0.832, 0.0872], ["O", 0.3358, 0.7358, 0.0384], ["O", 0.0448, 0.1549, 0.6678], ["O", 0.0512, 0.426, 0.3152], ["O", 0.3595, 0.9304, 0.1546], ["Al", 0.7779, 0.9038, 0.0761], ["Si", 0.7695, 0.8414, 0.3315], ["Si", 0.3882, 0.9576, 0.6316], ["Si", 0.4593, 0.4811, 0.3351], ["O", 0.872, 0.8399, 0.4268], ["O", 0.2663, 0.6859, 0.804], ["O", 0.6772, 0.3288, 0.7552], ["O", 0.8513, 0.4089, 0.8818], ["O", 0.5743, 0.1991, 0.0688], ["O", 0.446, 0.5317, 0.7847], ["O", 0.8077, 0.8125, 0.1971], ["O", 0.6786, 0.6257, 0.1656], ["O", 0.4624, 0.1882, 0.4286], ["O", 0.1278, 0.7563, 0.6017], ["Si", 0.705, 0.0106, 0.7945], ["Al", 0.3453, 0.4092, 0.7611], ["Al", 0.2936, 0.0532, 0.1908], ["Si", 0.7118, 0.2338, 0.6586], ["O", 0.6573, 0.5164, 0.8812], ["O", 0.2101, 0.1543, 0.8169], ["O", 0.896, 0.5506, 0.214], ["O", 0.5122, 0.7738, 0.1796], ["O", 0.5464, 0.3898, 0.3913], ["O", 0.4848, 0.5431, 0.0142], ["O", 0.8967, 0.0837, 0.4984], ["Al", 0.9126, 0.3088, 0.9717], ["Al", 0.0055, 0.7858, 0.4888], ["O", 0.7453, 0.9785, 0.3418], ["O", 0.0425, 0.0165, 0.8402], ["Al", 0.9401, 0.9846, 0.4001], ["Si", 0.9376, 0.94, 0.8748], ["Si", 0.0737, 0.1456, 0.8052], ["Si", 0.591, 0.6878, 0.2504], ["O", 0.0113, 0.2677, 0.4796], ["O", 0.8326, 0.959, 0.7843], ["O", 0.4114, 0.3334, 0.0102], ["O", 0.3978, 0.1229, 0.9416]]}, "run_times": ["r²SCAN and HSE06 on the channel in our DFT code, 2 runs (3 to 12 atoms): 8 to 30 s each on 16 vCPUs (AMD EPYC, Intel Xeon).", "melt, quench and vibrations of the glass with PET-MAD, 6 runs (114 atoms): 998 to 3,211 s each on 4 vCPUs (AMD EPYC, Intel Xeon).", "r²SCAN relaxation of the glass in our DFT code, 6 runs (114 atoms): 89 to 119 s each on 16 vCPUs (AMD EPYC).", "levels of the glass in our DFT code, once with HSE06 and twice with dielectric-dependent PBE0, 6 runs (114 atoms): 182 to 553 s each on 16 vCPUs (AMD EPYC).", "melt and quench of the film with PET-MAD, 16 runs (143 atoms): 2,276 to 3,042 s each on 4 vCPUs (AMD EPYC).", "relaxation of the sheet on the film with PET-MAD and D3, 16 runs (179 atoms): 385 to 2,686 s each on 4 vCPUs (AMD EPYC).", "r²SCAN+rVV10 relaxation of the stack in our DFT code, 16 runs (179 atoms): 62 to 176 s each on 16 vCPUs (AMD EPYC, Intel Xeon)."]}